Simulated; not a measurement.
{"formula": "CaGaN", "space_group": "P4/nmm", "property": "vacancy", "of": {"defect": "Ca vacancy", "ends_as": "Ga on Ca's site, 4.2 Å from a vacancy of Ga", "charge": 0}, "method": {"name": "r²SCAN supercell, relaxed in a fixed cell", "program": "dft", "known_error": "In 25 pure metals the vacancy's energy was 0.3 eV from the measured one on average and up to 1.1 eV off; no alloy or metallic compound was checked, and of magnetic compounds only two oxides, whose O vacancies were 0.3 and 0.9 eV too high."}, "notes": ["It is in a supercell of 48 atoms that repeats every 10.1 Å.", "Its cell was run without spin, so no moment was looked for.", "In the compound the chemical potential of Ca is at most its element's, and wherever it is lower, the vacancy costs less by as much."], "caution": "Some of these results are doubtful; see the notes after them.", "values": {"formation_energy_with_its_atom_put_in_its_element_eV": 4.21, "the_same_with_no_atom_moved_eV": 6.35, "element_as": "fcc Ca (space group Fm-3m)", "change_of_net_moment_muB": null}, "structure": {"origin_choice": 2, "cell": {"a": 3.562, "c": 7.503}, "sites": [["Ca", "2c", 0.25, 0.25, 0.1488], ["Ga", "2c", 0.25, 0.25, 0.5822], ["N", "2c", 0.25, 0.25, 0.8276]], "relaxed_in": "r²SCAN", "starting_structure": "a measured one from the Crystallography Open Database"}, "ground_state": {"method": "r²SCAN", "program": "dft", "energy_above_hull_meV_per_atom": 0, "magnetic_order": "none"}, "notes_on_the_results": {"notes": ["The energy with no atom moved is rough, since it adds the gain by relaxing as found on the relaxation's coarser k-points.", "Relaxing moves the nearest atoms: 5 N by between 0.39 Å inwards and 0.15 Å outwards. One Ga atom moves into the empty site and leaves its own, so the defect is an antisite, 4.2 Å from a vacancy of Ga. The distances that shorten by 0.4 Å or more, to under 3.6 Å, are 1 Ca–Ga from 5.55 to 3.05 Å, 2 Ga–N from 5.09 to 1.99 Å, 2 Ca–Ga from 5.55 to 3.59 Å, 2 Ga–Ga from 6.76 to 3.10 Å, 2 Ga–N from 5.09 to 3.16 Å and 2 N–N from 3.61 to 3.18 Å.", "A learned potential (PET-OMat) gave DFT its first guess, and found no other low minimum by pushing the atoms around this vacancy. The potential also relaxed nearby atoms of other elements into the empty site. Only its lowest result was a further starting structure for DFT, with one Ga moved in from 4.3 Å away, though the nearest Ga lies at 3.2 Å. That led to the lowest form, in which that Ga ends 0.7 Å from the site. A form with the site still empty could persist behind a barrier, which wasn't calculated. Such a search can miss a still lower form. Also relaxed: the same site from its first guess, 1.12 eV higher (its largest move is N's 0.16 Å)."]}, "run_times": {"this_property": ["The learned potential PET-OMat, relaxations of a supercell with a vacancy (47 atoms, 1 defect position): 39 s on 16 vCPUs (AMD EPYC).", "r²SCAN relaxation in a fixed cell (47 atoms, 3×3×3 k-mesh, 4 steps): 19 s on 16 vCPUs (AMD EPYC).", "r²SCAN single point, 3 runs: from 5 s (6 atoms, 216 k-points) to 45 s (47 atoms, 3×3×3 k-mesh) on 4 vCPUs (AMD EPYC), summing to 62 s.", "r²SCAN single point (47 atoms, 200 k-points): 46 s on 16 vCPUs (AMD EPYC).", "r²SCAN relaxation in a fixed cell, 2 runs (3×3×3 k-mesh): 4.3 min (47 atoms, 5 steps) and 8.1 min (48 atoms, 4 steps) on 4 vCPUs (Intel Xeon).", "r²SCAN single point (47 atoms, 200 k-points): 3.0 min on 16 vCPUs (Intel Xeon).", "Together these used 2.2 vCPU-hours.", "Its runs, timed or not, include those on the perfect crystal, but not any shared ones behind its element's energy.", "Besides those, the learned potential PET-OMat, relaxations with an atom of another element moved into the empty site: 4 min on 16 vCPUs (Intel Xeon), for 64 vacancies at once."]}}